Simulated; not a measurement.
{"series": "on α-cristobalite SiO₂(101) with 4.9 single silanols per nm²: first HfL₄ binds at O–H and loses L as HL; and in this step the radical O takes a hydrogen from the grafted group's L", "what_changes": "the ligand L", "about": "These values are gathered from the members' own records, and the series may have further members that aren't given here. A pair of members is compared in the methods that have both. The methods disagree on it if two put it in opposite orders, each by more than any stated margin, and it's otherwise too close to tell if one is within that margin. Signs are counted likewise. A percentage is null where the mean size is within the margin. Agreement between methods doesn't show that they're right.", "quantities": [{"quantity": "the reaction energy, in eV", "methods_and_checks": ["Plane-wave PAW DFT on slabs in the DFT code, with no zero-point terms. A learned potential proposed the structures, r²SCAN+rVV10 converged them, and any other method is a single point on those. This sort of step hasn't been checked against measurements. Where 17 of our saddles' energies from the gas were set against experiments, mostly for small molecules on silicon and metals, r²SCAN+rVV10 was off by 0.38 eV on average (70% of their mean size), and too low in 16. On the same structures the error was 0.30 eV (55%) in rev-vdW-DF2, 0.28 eV (51%) in RPBE. RPBE has no dispersion term, so can put a state that dispersion binds, as it does a large adsorbed molecule, far too high. The methods' agreement is therefore also counted without it."], "members": [{"member": "NEtMe", "r²SCAN+rVV10": -0.76, "HSE06-D3(BJ)": -0.59, "rev-vdW-DF2": -0.8, "RPBE": -0.83, "ωB97M-V": -0.49}, {"member": "NEt₂", "r²SCAN+rVV10": -0.81, "HSE06-D3(BJ)": -0.64, "rev-vdW-DF2": -0.85, "RPBE": -0.88, "ωB97M-V": -0.52}], "agreement": {"margin": 0.03, "all methods but RPBE": {"on_each_member's_sign": {"agree": 2, "disagree": 0}, "on_each_pair's_order": {"agree": 0, "disagree": 0, "too_close_to_tell": 1}}, "all methods": {"on_each_member's_sign": {"agree": 2, "disagree": 0}, "on_each_pair's_order": {"agree": 0, "disagree": 0, "too_close_to_tell": 1}}, "HSE06-D3(BJ) against r²SCAN+rVV10": {"on_each_member's_sign": {"agree": 2, "disagree": 0}, "on_each_pair's_order": {"agree": 1, "disagree": 0}, "mean_difference": 0.17, "mean_absolute_difference_as_percent_of_the_mean_size": 21.7, "mean_absolute_difference_in_changes_between_members_as_percent_of_their_mean_size": 0.0}, "rev-vdW-DF2 against r²SCAN+rVV10": {"on_each_member's_sign": {"agree": 2, "disagree": 0}, "on_each_pair's_order": {"agree": 1, "disagree": 0}, "mean_difference": -0.04, "mean_absolute_difference_as_percent_of_the_mean_size": 5.1, "mean_absolute_difference_in_changes_between_members_as_percent_of_their_mean_size": 0.0}, "ωB97M-V against r²SCAN+rVV10": {"on_each_member's_sign": {"agree": 2, "disagree": 0}, "on_each_pair's_order": {"agree": 0, "disagree": 0, "too_close_to_tell": 1}, "mean_difference": 0.28, "mean_absolute_difference_as_percent_of_the_mean_size": 35.7, "mean_absolute_difference_in_changes_between_members_as_percent_of_their_mean_size": 40.0}, "RPBE against r²SCAN+rVV10": {"on_each_member's_sign": {"agree": 2, "disagree": 0}, "on_each_pair's_order": {"agree": 1, "disagree": 0}, "mean_difference": -0.07, "mean_absolute_difference_as_percent_of_the_mean_size": 8.9, "mean_absolute_difference_in_changes_between_members_as_percent_of_their_mean_size": 0.0}}}]}